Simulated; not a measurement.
{"formula": "Mg2NbN3", "space_group": "Cmc2_1", "property": "spin–orbit splittings at the band edges", "method": {"name": "r²SCAN with spin–orbit coupling", "program": "dft", "known_error": "In our tests on 11 semiconductors with no atom heavier than tellurium, r²SCAN's split-off energies were typically 5% under the measured ones (in Carrier and Wei, arXiv:cond-mat/0403409), while its gaps are usually too narrow, and its spin splittings have had only one test against measurement (Sakano et al., arXiv:1205.3005)."}, "notes": ["The bands, and so the gap, were made self-consistent with spin–orbit coupling, with no atom moved.", "Coordinates of k are in the reciprocal axes of the conventional cell.", "The remaining notes are on the crystal's structure and ground state.", "The gap in r²SCAN is typically 20 to 30% too narrow, by our tests."], "structure": {"cell": {"a": 10.131, "b": 5.967, "c": 5.22}, "sites": [["Mg", "8b", 0.1691, 0.1619, 0], ["Nb", "4a", 0, 0.331, 0.5001], ["N", "4a", 0, 0.3486, 0.8813], ["N", "8b", 0.1558, 0.1753, 0.403]], "relaxed_in": "r²SCAN", "starting_structure": "a calculated one from the Materials Project"}, "values": {"r²SCAN_gap_without_the_coupling_eV": 3.06, "r²SCAN_gap_with_the_coupling_eV": 3.05, "valence_top_at": "near k = (0.25, 0, 0.5)", "conduction_bottom_at": "zone-boundary point k = (1, 0, 0)", "valence_spin_splitting_meV": 8, "conduction_spin_splitting_meV": 0, "conduction_spin_splitting_coefficient_α_eV_Å": "under 0.05"}, "ground_state": {"method": "r²SCAN", "program": "dft", "energy_above_hull_meV_per_atom": 44, "magnetic_order": "none"}, "notes_on_the_results": {"notes": ["Without the coupling, neither edge is a threefold level that lies clear of the other bands, so no split-off energy is given.", "Spins at the valence edge: the next level's spin isn't opposed to the edge's. The edge and the nearest level with an opposed spin lie 8.2 meV apart. The edge lies 0.155 Å⁻¹ from the zone-boundary point k = (0, 0, 0.5), where time reversal makes them meet, and 9.8 meV higher than the band there. That is more than the splitting, so the edge has been moved by something else, and no linear coefficient describes it.", "Spins at the conduction edge: the band's two branches lie within 1 meV of each other. Near the zone-boundary point k = (1, 0, 0) they have no splitting that is linear in k, or one with a coefficient under 0.05 eV Å. The fit gives about 0.043, which is too small to be resolved here.", "The remaining notes are on the crystal's structure and ground state.", "The crystal lies 44 meV per atom above another structure of this formula, one from the Materials Project in space group C2/c."]}, "run_times": {"this_property": ["r²SCAN+SOC single point with band energies (12 atoms, 72 k-points, with a search for the band edges over many further k-points): 19 s on 16 vCPUs (AMD EPYC)."]}}